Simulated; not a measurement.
{"formula": "CaWO4", "space_group": "P2/c", "property": "large polarons", "method": {"name": "r²SCAN, by Fröhlich's model and Feynman's solution of it, from the band masses, the Born charges and the vibrations at Γ", "program": "dft", "known_error": "In our tests on six simple semiconductors and halides, the electrons' coupling lay within 20% of the value that follows from measurements in five (listed by Devreese, arXiv:cond-mat/0004497) and was half of it in CuCl (whose measured phonon we took from memory), and holes, edges of d or f bands and compounds of Pb, Bi or Po weren't tested."}, "notes": ["Spin–orbit coupling is left out. Where an edge is made of the levels of W, other than s levels, it can change that carrier's mass severalfold, and the other values change with the mass.", "Masses are in electron masses, at the polar phonons' energy from each band edge, and α is the Fröhlich coupling. The model leaves out short-range forces, which can trap a carrier whatever its α.", "Here k is in the reciprocal vectors of the cell that is given.", "The remaining notes are on the crystal's structure and ground state.", "In a wide-gap oxide of Ti, V, Nb, Ta, Mo or W, the gap in r²SCAN is typically 0 to 15% below the measured edge of absorption, by our tests."], "caution": "The crystal's structure or ground state is in some doubt; see the notes after the results.", "values": {"electron_frohlich_coupling": 5.16, "electron_polaron_binding_meV": 326, "electron_polaron_mass_m_e": null, "hole_frohlich_coupling": 5.63, "hole_polaron_binding_meV": null, "hole_polaron_mass_m_e": null, "mean_longitudinal_polar_phonon_meV": 59}, "structure": {"cell": {"a": 5.161, "b": 5.713, "c": 5.189, "beta": 94.28}, "sites": [["Ca", "2e", 0, 0.2209, 0.25], ["W", "2f", 0.5, 0.6844, 0.25], ["O", "4g", 0.2647, 0.1157, 0.6121], ["O", "4g", 0.2901, 0.4169, 0.0164]], "relaxed_in": "r²SCAN", "starting_structure": "a guess, made by putting other elements into another crystal's structure, and relaxing or resizing it with learned potentials"}, "ground_state": {"method": "r²SCAN", "program": "dft", "energy_above_hull_meV_per_atom": 33, "magnetic_order": "none"}, "notes_on_the_results": {"notes": ["ε∞ is 3.91 and ε₀ is 13.7, and 1/ε∞ − 1/ε₀, as a mean over directions, is 0.181. The longitudinal polar modes that screen most lie between 20 and 113 meV. One mean stands for them only roughly.", "Electrons, at a point near k = (0.22, 0.5, 0.23): the conductivity mass is 4.0, and α uses ⟨√m⟩² = 3.1. Summed over the polar modes, α is 5.16, and with a mean phonon of 58 meV the length √(ħ/2mω) is 4.6 Å. The polaron is bound by 326 meV, and its mass is 19. With the band's anisotropy, the coupling adds to the polaron's mass, to first order, as α = 5.63 would in a round band. By direction and band, the masses run from about 1.7 to 7.7 or more, so one mass stands for them only roughly. The polaron's mass counts as no value, since at so strong a coupling it rises steeply with any error in α, and the carrier may trap itself. Many carriers would lie further from the edge than the band was followed, so the conductivity mass and the polaron's mass are rough. At 0.41 Å⁻¹ from this edge the band is still within 0.03 eV of it, where even the heaviest fitted mass would put it 0.08 eV away. So the band is flatter along that way than the model takes it to be, or has another valley there, and these carriers' values are rough.", "Holes, at Γ: the conductivity mass is 4.2, and α uses ⟨√m⟩² = 4.0. Summed over the polar modes, α is 5.63, and with a mean phonon of 61 meV the length √(ħ/2mω) is 3.9 Å. The polaron is bound by 379 meV, and its mass is 34. With the band's anisotropy, the coupling adds to the polaron's mass, to first order, as α = 7.28 would in a round band. By direction and band, the masses run from about 1.7 to 13 or more, so one mass stands for them only roughly. The polaron's binding and mass count as no value, since so strongly coupled a carrier may well trap itself and hop, which a large polaron's model doesn't describe. Many carriers would lie further from the edge than the band was followed, so the conductivity mass and the polaron's mass are rough. Another valley at a point near k = (0.13, 0.5, 0.47), 0.13 eV further from the gap, is left out.", "Each band within 0.12 eV of an edge is calculated out to 0.4 Å⁻¹ from it, and interpolated smoothly between the calculated directions. The conductivity mass is from the carriers' mean squared speed in those bands, by Boltzmann's weights. Their kT is set to two fifths of the phonons' energy, so that a parabolic band's current would be carried at that energy.", "For the coupling and the range of masses, a band is taken as a parabola in each direction, which understates α and the polaron's mass where it flattens further out. Where it doesn't reach the phonons' energy, the parabola is fitted where it comes nearest to that, and is rough. In the coupling, a split-off band counts by its Boltzmann factor at 300 K, or is left out if it's over 0.04 eV away and flat in some direction. A polaron's mass is the conductivity mass times the factor that Feynman's whole solution gives for the ellipsoid that best fits its band.", "The remaining notes are on the crystal's structure and ground state.", "The crystal lies 33 meV per atom above another structure of this formula, a measured one (COD 9009627) in space group I4_1/a."]}, "run_times": {"this_property": ["r²SCAN DFPT Γ-point phonons, permittivity and Born charges with their ground state (12 atoms, 60 k-points, further k-points of its own for the field's response): 20 s on 16 vCPUs (AMD EPYC).", "r²SCAN single point with band energies (12 atoms, 60 k-points, bands at 196 k-points): 8 s on 16 vCPUs (AMD EPYC).", "r²SCAN single point with band energies, 4 runs (12 atoms, 60 k-points): from 7 s (bands at 16 k-points) to 13 s (bands at 105 k-points) on 4 vCPUs (AMD EPYC), summing to 34 s.", "Together these used 9.7 vCPU-minutes."]}}